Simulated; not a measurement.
{"material": "amorphous SiO₂/largely crystalline HfO₂ with an oxide layer of Bi, at 3.6×10¹⁴ cations/cm²", "family": "thinner and thicker dipole layers between amorphous silica and largely crystalline hafnia", "design": {"dopant": "Bi", "codopant": null, "share": 50, "cations": 4}, "added_cations_1e14_per_cm2": {"Bi": 3.63}, "method": "Learned potentials made this structure. NEP89 quenched the two films, and PET-MAD relaxed them, and then, with every mass set to 25 u, melted the middle of the stack at 5000 K, held it at 3200 K for 4.5 ps, cooled it to 1400 K in 9 ps and then to 100 K, and relaxed it. r²SCAN at 500 eV (PAW, Γ point, dipole correction) then relaxed it for up to 12 steps, towards 0.12 eV/Å. Atoms tagged 0 stayed where the potentials put them, and those tagged 2 moved as one body. The undoped stacks' and crystalline oxides' values were calculated beforehand in the DFT code, with the same PAW files. A threshold shift is the vacuum step of a blank, which is the same stack with a layer of HfO₂, less this stack's. The blank's layer has as many cations as this one. What HSE06 adds to the blank is taken from a blank with eight. No cell was tested for whether bonds still join the silica to the hafnia.", "check_against_measurements": "At this dose the method failed its check. With La, Al and Y, mean shifts from the blank were 0.165 V off, where predicting no shift gives 0.166, though the three came out in the measured order. From the stack with no layer, which wasn't the check's zero, they were 0.05 V off. The measured values were interpolated or scaled from other doses, and the other elements and quantities are unchecked at this one. No measured shift was compared for Bi.", "limits": "There is no silicon channel, gate metal or fixed charge, and the layer was put at the interface by hand. The potentials have no explicit long-range electrostatics. PET-MAD's energies favour large dipoles more than r²SCAN's do, so it probably exaggerates differences between layers. The slab's free faces can set its gap. The melt's height is fixed by an assumed volume for each oxide, which the added thickness mostly repeats.", "note": "This is one small glass. Its step scatters from glass to glass by 0.6 to 1.2 V, depending on the layer, so only the mean of many is a prediction. A state's shares are as the DFT code divides it among the atoms, and another division would give other shares.", "zero_of_the_shifts": "The blank only adds HfO₂ to HfO₂, which should shift nothing, yet its vacuum step lies 0.21 ± 0.05 V from that of the stack with no layer, for an unknown cause. So the zero of these shifts is unsure by about that much, and those from the blank were mostly more negative than the measured ones.", "threshold_shift_of_all_cells_V": {"mean": -0.483, "standard_error": 0.069, "cells": 128, "mean_from_the_stack_with_no_layer": -0.269}, "r2SCAN": {"vacuum_step_hafnia_less_silica_eV": -0.741, "slab_gap_eV": 3.884, "highest_filled_state_shares": {"Si": 0.01, "O": 0.86, "Hf": 0.03, "Bi": 0.1}, "lowest_empty_state_shares": {"Si": 0.01, "O": 0.45, "Hf": 0.19, "Bi": 0.36}, "threshold_shift_V": -0.606, "largest_force_left_eV_per_angstrom": 0.078, "dopants": {"Bi": {"effective_coordination_number": 4.04, "oxygen_bond_angstrom": 2.216, "share_of_its_oxygens_on_Si": 0.25, "share_of_its_oxygens_on_Hf": 0.81}}, "Si_O_Si_bridges": 45, "oxygens_on_one_Si": 6, "O_O_bonds": 0}, "structure_from_the_learned_potentials": {"cell_angstrom": [10.5, 10.5, 28.0], "elements": "Si O Si O O Si Si O Si O O O O Si O Si O O O O Si O Si O O Si Si Si O O O O Si O O Si O O O Si O O O Si O Si O O O O O O O Si Si O O O O O O O Si Si Si O Si O O Si O O Hf Hf Hf Hf Hf O O O Hf Hf O Hf Hf O O O O O O Hf O O O O O O Hf Hf O Hf O O O O O O Hf O O O Hf O Hf O Hf Hf O O O O O Hf O Hf O O O O O Hf Hf O Hf Hf O O O O O O O O O Bi O Bi Bi O O O O Bi", "tags": "1111001010010000000001011110000101010010101000101011001100011111111100112221222221112211211212121111121211121212221211212212121212211221211121221111111111", "positions_angstrom": [[7.152, 4.777, 9.035], [4.879, 2.449, 11.808], [1.112, 1.87, 12.923], [8.79, 7.143, 11.328], [0.617, 8.298, 5.69], [5.634, 7.336, 8.37], [5.546, 3.892, 11.473], [6.863, 6.361, 8.82], [9.968, 8.244, 11.612], [8.092, 10.269, 7.766], [0.619, 5.64, 5.825], [5.125, 8.262, 9.582], [3.835, 1.949, 5.199], [0.667, 4.243, 6.655], [4.625, 6.351, 7.544], [8.202, 0.136, 6.171], [4.425, 3.103, 7.441], [7.179, 9.641, 5.36], [0.771, 4.534, 8.254], [8.822, 2.155, 8.4], [4.677, 1.736, 8.279], [6.006, 3.998, 9.901], [8.435, 2.931, 7.033], [2.641, 9.398, 9.51], [6.748, 4.008, 12.539], [3.238, 6.135, 11.476], [3.823, 1.394, 11.183], [1.352, 7.004, 6.286], [7.817, 1.752, 6.048], [5.42, 7.312, 5.198], [9.778, 3.491, 6.333], [0.352, 8.372, 10.2], [3.579, 0.453, 5.842], [0.306, 7.804, 12.899], [2.006, 3.444, 6.223], [3.936, 8.983, 10.38], [9.753, 10.49, 5.691], [1.272, 7.04, 7.919], [3.601, 7.758, 11.38], [5.799, 8.831, 5.764], [4.329, 10.318, 11.247], [2.869, 7.014, 5.737], [1.034, 3.27, 13.736], [7.788, 0.97, 8.814], [6.238, 1.427, 8.603], [0.658, 9.84, 6.187], [8.427, 4.741, 10.011], [2.009, 0.063, 5.633], [0.207, 5.747, 10.412], [0.725, 9.852, 7.796], [8.201, 0.769, 10.358], [0.396, 0.404, 10.021], [3.978, 0.544, 7.42], [3.627, 3.347, 6.045], [9.255, 5.589, 11.106], [2.434, 1.533, 12.012], [5.976, 8.555, 7.357], [4.214, 4.76, 5.446], [7.401, 4.099, 7.556], [2.481, 6.251, 12.894], [4.701, 8.242, 14.109], [3.761, 1.8, 9.621], [8.069, 4.062, 13.512], [1.205, 5.846, 9.138], [9.667, 0.587, 11.072], [4.511, 5.136, 11.671], [1.033, 9.585, 9.347], [9.177, 4.845, 12.553], [4.566, 9.791, 5.281], [4.319, 6.324, 5.941], [0.913, 0.869, 14.226], [2.618, 5.812, 9.978], [6.789, 4.426, 21.27], [9.376, 2.672, 22.369], [4.126, 9.675, 22.362], [5.694, 9.423, 15.402], [9.378, 9.672, 22.366], [8.23, 0.926, 22.794], [5.38, 6.173, 20.786], [2.658, 6.174, 20.981], [1.542, 4.425, 21.273], [5.228, 6.07, 18.61], [1.957, 7.787, 15.311], [0.188, 2.839, 18.587], [9.376, 6.171, 22.368], [5.42, 4.428, 22.745], [1.352, 6.202, 17.106], [1.251, 4.424, 19.18], [0.17, 7.927, 22.735], [1.588, 9.709, 17.27], [4.321, 6.644, 16.741], [1.543, 7.926, 21.265], [9.166, 2.174, 17.098], [8.228, 4.425, 22.797], [6.659, 0.634, 15.378], [0.169, 4.421, 22.743], [7.639, 4.935, 14.834], [6.641, 2.909, 17.107], [2.656, 7.812, 17.265], [10.368, 2.459, 15.234], [6.533, 4.444, 19.244], [6.792, 7.92, 21.267], [8.989, 9.893, 17.447], [2.655, 2.677, 20.985], [6.601, 0.957, 19.051], [9.344, 7.84, 18.954], [4.108, 9.409, 16.677], [0.131, 2.667, 20.787], [5.046, 9.671, 18.695], [7.91, 6.171, 20.975], [6.574, 7.86, 19.133], [5.377, 2.683, 20.785], [6.793, 0.925, 21.267], [2.655, 9.676, 20.973], [0.097, 9.572, 18.665], [5.419, 0.927, 22.734], [7.531, 0.955, 17.152], [5.32, 2.874, 18.686], [8.229, 7.918, 22.794], [4.143, 4.383, 18.375], [7.905, 2.677, 20.98], [2.979, 7.929, 22.792], [0.794, 0.947, 19.162], [4.126, 2.677, 22.371], [9.281, 4.448, 18.55], [1.54, 0.925, 21.267], [9.4, 9.729, 11.908], [2.979, 0.924, 22.792], [1.355, 7.887, 19.061], [0.128, 9.676, 20.781], [5.42, 7.926, 22.738], [7.882, 7.93, 17.55], [8.119, 4.438, 16.866], [2.979, 4.428, 22.802], [4.128, 6.176, 22.371], [0.021, 6.127, 18.638], [5.378, 9.671, 20.778], [9.273, 6.547, 16.792], [8.672, 2.699, 14.135], [10.034, 4.285, 15.946], [0.135, 6.17, 20.788], [1.257, 2.378, 16.892], [0.169, 0.92, 22.741], [7.902, 9.672, 20.985], [4.019, 7.942, 18.875], [5.545, 6.339, 15.005], [6.797, 5.996, 17.239], [2.736, 0.85, 16.543], [0.286, 6.181, 15.184], [6.51, 9.557, 17.338], [6.989, 7.908, 15.487], [4.072, 1.05, 18.312], [10.255, 1.772, 11.987], [2.378, 8.414, 13.396]]}, "structure_after_r2SCAN": {"cell_angstrom": [10.5, 10.5, 28.0], "elements": "Si O Si O O Si Si O Si O O O O Si O Si O O O O Si O Si O O Si Si Si O O O O Si O O Si O O O Si O O O Si O Si O O O O O O O Si Si O O O O O O O Si Si Si O Si O O Si O O Hf Hf Hf Hf Hf O O O Hf Hf O Hf Hf O O O O O O Hf O O O O O O Hf Hf O Hf O O O O O O Hf O O O Hf O Hf O Hf Hf O O O O O Hf O Hf O O O O O Hf Hf O Hf Hf O O O O O O O O O Bi O Bi Bi O O O O Bi", "tags": "1111001010010000000001011110000101010010101000101011001100011111111100112221222221112211211212121111121211121212221211212212121212211221211121221111111111", "positions_angstrom": [[7.121, 4.77, 9.023], [4.83, 2.468, 11.792], [1.077, 1.884, 12.881], [8.698, 7.158, 11.208], [0.617, 8.298, 5.69], [5.634, 7.336, 8.37], [5.488, 3.904, 11.416], [6.863, 6.361, 8.82], [9.88, 8.239, 11.543], [8.092, 10.269, 7.766], [0.619, 5.64, 5.825], [5.114, 8.27, 9.571], [3.835, 1.949, 5.199], [0.667, 4.243, 6.655], [4.625, 6.351, 7.544], [8.202, 0.136, 6.171], [4.425, 3.103, 7.441], [7.179, 9.641, 5.36], [0.771, 4.534, 8.254], [8.822, 2.155, 8.4], [4.677, 1.736, 8.279], [5.934, 4.008, 9.844], [8.435, 2.931, 7.033], [2.617, 9.408, 9.522], [6.727, 4.035, 12.417], [3.202, 6.14, 11.452], [3.795, 1.397, 11.163], [1.352, 7.004, 6.286], [7.817, 1.752, 6.048], [5.42, 7.312, 5.198], [9.778, 3.491, 6.333], [0.307, 8.383, 10.166], [3.579, 0.453, 5.842], [0.182, 7.729, 12.819], [2.006, 3.444, 6.223], [3.922, 8.984, 10.37], [9.753, 10.49, 5.691], [1.272, 7.04, 7.919], [3.576, 7.75, 11.343], [5.799, 8.831, 5.764], [4.317, 10.327, 11.224], [2.869, 7.014, 5.737], [0.991, 3.278, 13.696], [7.788, 0.97, 8.814], [6.238, 1.427, 8.603], [0.658, 9.84, 6.187], [8.392, 4.71, 9.998], [2.009, 0.063, 5.633], [0.167, 5.767, 10.38], [0.725, 9.852, 7.796], [8.168, 0.772, 10.36], [0.359, 0.414, 10.004], [3.978, 0.544, 7.42], [3.627, 3.347, 6.045], [9.21, 5.608, 11.058], [2.403, 1.522, 11.986], [5.976, 8.555, 7.357], [4.214, 4.76, 5.446], [7.401, 4.099, 7.556], [2.409, 6.254, 12.844], [4.509, 8.238, 13.976], [3.742, 1.806, 9.604], [8.005, 4.089, 13.422], [1.189, 5.849, 9.126], [9.637, 0.598, 11.059], [4.48, 5.155, 11.664], [1.014, 9.598, 9.346], [9.14, 4.902, 12.523], [4.566, 9.791, 5.281], [4.319, 6.324, 5.941], [0.837, 0.866, 14.157], [2.593, 5.796, 9.963], [6.541, 4.436, 21.085], [9.128, 2.683, 22.184], [3.878, 9.685, 22.177], [5.546, 9.443, 15.223], [9.13, 9.683, 22.181], [7.981, 0.936, 22.609], [5.132, 6.184, 20.601], [2.41, 6.185, 20.796], [1.294, 4.436, 21.088], [5.015, 6.062, 18.424], [1.76, 7.842, 15.179], [-0.016, 2.85, 18.429], [9.127, 6.182, 22.183], [5.172, 4.439, 22.56], [1.191, 6.202, 16.948], [1.037, 4.435, 18.995], [-0.079, 7.938, 22.55], [1.432, 9.738, 17.124], [4.129, 6.648, 16.554], [1.294, 7.936, 21.08], [8.989, 2.168, 16.956], [7.98, 4.436, 22.612], [6.49, 0.658, 15.187], [-0.079, 4.431, 22.558], [7.524, 4.951, 14.719], [6.447, 2.898, 16.928], [2.459, 7.829, 17.105], [10.234, 2.451, 15.141], [6.321, 4.449, 19.048], [6.543, 7.931, 21.082], [8.808, 9.899, 17.253], [2.407, 2.688, 20.8], [6.406, 0.968, 18.87], [9.128, 7.857, 18.787], [3.941, 9.415, 16.502], [-0.117, 2.678, 20.602], [4.86, 9.647, 18.511], [7.662, 6.182, 20.79], [6.347, 7.886, 18.933], [5.128, 2.694, 20.601], [6.544, 0.936, 21.082], [2.407, 9.687, 20.789], [-0.1, 9.587, 18.483], [5.17, 0.937, 22.549], [7.339, 0.964, 16.976], [5.11, 2.869, 18.505], [7.981, 7.929, 22.609], [3.944, 4.376, 18.162], [7.656, 2.688, 20.795], [2.731, 7.94, 22.607], [0.58, 0.952, 18.995], [3.878, 2.687, 22.186], [9.071, 4.466, 18.393], [1.292, 0.936, 21.082], [9.375, 9.736, 11.886], [2.731, 0.934, 22.608], [1.133, 7.901, 18.879], [-0.12, 9.687, 20.596], [5.172, 7.936, 22.553], [7.701, 7.947, 17.374], [7.905, 4.432, 16.739], [2.73, 4.439, 22.617], [3.879, 6.186, 22.186], [-0.179, 6.139, 18.458], [5.13, 9.682, 20.594], [9.101, 6.558, 16.63], [8.571, 2.7, 14.002], [9.886, 4.268, 15.845], [-0.114, 6.181, 20.603], [1.099, 2.356, 16.77], [-0.079, 0.931, 22.556], [7.654, 9.683, 20.8], [3.802, 7.944, 18.706], [5.365, 6.351, 14.837], [6.599, 6.005, 17.062], [2.586, 0.861, 16.373], [0.127, 6.155, 15.041], [6.335, 9.578, 17.147], [6.818, 7.916, 15.302], [3.887, 1.055, 18.143], [10.225, 1.799, 11.943], [2.225, 8.422, 13.285]]}, "run_times": ["melt and quench of 2 cells with the learned potential PET-MAD, 64 runs (154 atoms): 1,754 to 5,091 s each on 4 vCPUs (AMD EPYC, Intel Xeon).", "r²SCAN relaxation, 128 runs (154 atoms): 95 to 1,143 s each on 16 vCPUs (AMD EPYC, Intel Xeon).", "HSE06 single point, 4 runs (154 atoms): 344 to 1,081 s each on 16 vCPUs (AMD EPYC, Intel Xeon)."]}